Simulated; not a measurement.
{"formula": "Fe2Ni", "space_group": "Cmcm", "property": "relaxed structure and formation energy", "method": {"name": "r²SCAN", "program": "dft", "known_error": "On magnetic metals in our tests, it missed measured formation enthalpies by 0.08 eV per atom and volumes by 2% on average. Its competing phases and elements may have used any of our builds. Put on one zero, their energies agreed within 0.13 meV per atom in nine of ten, but about one magnetic run in fifty ended in another state."}, "notes": ["A learned potential took the relaxation's first steps, and DFT finished it. No distortion of lower symmetry was looked for, except any that an order of spins or orbitals brings, so the crystal may be unstable against one.", "The hull is built from a list of measured and predicted phases of these elements, in the same method. Most of those were relaxed by a learned potential and then loosely by DFT, which in a few left the potential's cell as it was.", "In our tests the cohesive energies of 22 transition metals missed by 0.4 eV per atom on average, and a compound carries its elements' errors in proportion.", "The states at the Fermi level are averaged over about 0.1 eV.", "A label such as Fe1 counts that element's sites, in the structure's order.", "The formation energy is relative to ferromagnetic bcc Fe and ferromagnetic fcc Ni.", "r²SCAN puts the magnetic metals Cr, Fe and Co too low in energy beside many of their compounds, so one that has been made can seem unstable, most of all where that element is among its competing phases. In our tests, the formation energies of CoSb, Co₂P, Zr₂Co, HfCo₂, FeGe, FeSi and Cr₃Si lay about 0.1 to 0.2 eV per atom above measured ones, but those of Pt's alloys with Cr or Fe (CrPt₃, FePt, FePt₃ and Fe₃Pt) lay about as far below.", "r²SCAN can give a metal moments that are too large, or that the real one lacks, and can choose the wrong order."], "values": {"formation_energy_eV_per_atom": -0.018, "energy_above_hull_meV_per_atom": 61, "cohesive_energy_eV_per_atom": 4.68, "band_gap_eV": 0.0, "states_at_fermi_level_per_eV_per_atom": 0.73, "unenhanced_sommerfeld_coefficient_mJ_per_K2_per_mol_of_atoms": 1.72, "density_g_per_cm3": 8.14, "volume_Å3_per_atom": 11.58, "magnetic_order": "ferromagnetic", "kind_of_order_is_decided_in_this_method": true, "net_moment_μB_per_formula_unit": 6.56, "dimensions_of_bonding": 3, "is_polar": false, "nearest_neighbours_Å": {"Fe–Ni": 2.44}, "neighbours": {"Fe1": "6 Ni (4 at 2.47 and 2 at 2.51 Å) and 6 Fe (2 at 2.49, 2 at 2.68 and 2 at 2.83 Å)", "Fe2": "4 Ni (2 at 2.44 and 2 at 2.82 Å) and 8 Fe (4 at 2.47, 2 at 2.49 and 2 at 2.68 Å)", "Ni": "10 Fe (8 at 2.44 to 2.51 and 2 at 2.82 Å) and 2 Ni at 2.68 Å"}, "lowest_mixture_of_other_formulas": [{"formula": "FeNi", "space_group": "P4/mmm", "share_of_atoms": 0.571, "formation_energy_eV_per_atom": -0.105, "structure_is_from": "the Materials Project"}, {"formula": "Fe8Ni", "space_group": "I4/mmm", "share_of_atoms": 0.429, "formation_energy_eV_per_atom": -0.044, "structure_is_from": "Alexandria"}], "energy_above_that_mixture_meV_per_atom": 61}, "structure": {"cell": {"a": 2.683, "b": 12.537, "c": 4.132}, "sites": [["Fe", "4c", 0, 0.0774, 0.25], ["Fe", "4c", 0, 0.745, 0.25], ["Ni", "4c", 0, 0.4077, 0.25]], "relaxed_in": "r²SCAN", "before_relaxation": {"source": "a calculated one from the Alexandria database", "space_group": "Cmcm", "cell": {"a": 2.662, "b": 12.607, "c": 4.166}, "sites": [["Fe", "4c", 0, 0.0749, 0.25], ["Fe", "4c", 0, 0.7426, 0.25], ["Ni", "4c", 0, 0.4056, 0.25]]}}, "notes_on_the_results": {"notes": ["Another structure of this formula, one from Alexandria in space group Cmcm too, with much the same sites, lies 24 meV per atom below the crystal. That structure has a formation energy of −0.042 eV per atom and 11.6 Å³ per atom, and is listed with 6 atoms in its primitive cell. On its own mesh of k-points, that structure's gap is zero in r²SCAN."]}, "run_times": {"relaxation_and_ground_state": ["The learned potential PET-OMat, first guess at the structure, which DFT may not use (6 atoms): 6 s on 4 vCPUs (AMD EPYC).", "r²SCAN single point, 11 runs (6 atoms): from 12 s (162 k-points, spin-polarised) to 48 s (1,296 k-points, spin-polarised) on 4 vCPUs (Intel Xeon), summing to 4.7 min.", "r²SCAN single point, 15 runs (12 atoms, spin-polarised): from 6 s (400 k-points, light settings) to 42 s (486 k-points, light settings) on 16 vCPUs, summing to 4.9 min.", "r²SCAN relaxation, 6 runs (spin-polarised): from 10 s (6 atoms, 560 k-points, 2 steps) to 67 s (12 atoms, 280 k-points, 7 steps) on 16 vCPUs (Intel Xeon), summing to 3.2 min.", "r²SCAN single point with band energies (6 atoms, 1,296 k-points, bands at 491 k-points, spin-polarised): 32 s on 16 vCPUs (Intel Xeon).", "Together these used 2.6 vCPU-hours."]}}